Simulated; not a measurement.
{"formula": "Ti6MnIr5", "space_group": "Cmmm", "property": "altermagnetism and spin splitting", "method": {"name": "r²SCAN", "program": "dft", "known_error": "Its classing of a given order agreed with a second analysis for all 137 antiferromagnets in our tests, so it is as sure as the calculated order and structure."}, "notes": ["The values leave out spin–orbit coupling.", "The remaining notes are on the crystal's structure and ground state.", "r²SCAN can give a metal moments that are too large, or that the real one lacks, and can choose the wrong order."], "caution": "The crystal's structure or ground state is in some doubt; see the notes after the results.", "values": {"is_altermagnet": false, "largest_spin_moment_within_a_sphere_μB": 0.95}, "structure": {"cell": {"a": 4.202, "b": 12.622, "c": 6.603}, "sites": [["Ti", "4k", 0, 0, 0.2394], ["Ti", "8n", 0, 0.3356, 0.2455], ["Mn", "2b", 0.5, 0, 0], ["Ir", "2c", 0.5, 0, 0.5], ["Ir", "4i", 0, 0.1666, 0], ["Ir", "4j", 0, 0.1671, 0.5]], "relaxed_in": "r²SCAN", "starting_structure": "a calculated one from the Alexandria database"}, "ground_state": {"method": "r²SCAN", "program": "dft", "energy_above_hull_meV_per_atom": 43, "magnetic_order": "antiferromagnetic", "kind_of_order_is_decided_in_this_method": false}, "notes_on_the_results": {"notes": ["In the calculated order, spins are parallel out to 6.60 Å, and opposed in all of the Mn–Mn pairs at 6.65 Å and in none at 7.83 Å. The real crystal's pattern can be another.", "It isn't an altermagnet, since a translation takes one spin's atoms to the other's, which makes the two spins' bands the same at every k-point. None of the orders that were searched is one.", "The remaining notes are on the crystal's structure and ground state.", "The magnetic order is undecided, since the lowest states are too close to rank with confidence."]}}